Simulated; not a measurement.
{"material": "amorphous Al₅₁Si₃₉K₁₀ oxide", "nominal_atomic_percent": {"Al": 19.65, "K": 3.85, "O": 61.46, "Si": 15.03}, "how_its_cells_were_made": "The learned potential PET-MAD-S 1.6 cooled 6 melts of about 102 atoms (starting temperature 3800 to 4300 K) at 84 to 94 K/ps, with its pressure corrected to DFT's, to 45% of their starting temperature, and then to 300 K in a few ps. VASP, in r²SCAN+rVV10 without spin, then relaxed each glass's atoms and volume at 0 K. Springs kept the hot anions from pairing. So fast a quench leaves more disorder than a real glass has, and the composition may really crystallise or unmix.", "cell": "Number 1 of 6. One cell's values scatter about the glass's.", "atoms_in_the_cell": {"Al": 20, "K": 4, "O": 62, "Si": 15}, "structure": {"method": "A learned potential's quench, last relaxed in r²SCAN+rVV10 by our DFT code.", "cubic_cell_side_angstrom": 10.95, "positions_angstrom": {"Al": [[1.57, 1.06, 1.53], [8.38, 4.85, 7.56], [2.98, 4.36, 3.85], [0.78, 5.2, 5.72], [4.03, 4.41, 6.56], [0.39, 1.8, 10.21], [9.36, 9.98, 8.07], [6.19, 9.07, 8.44], [4.52, 0.11, 10.08], [6.95, 0.66, 7.85], [4.9, 5.14, 1.48], [6.06, 2.43, 0.29], [3.41, 5.47, 10.21], [6.2, 4.48, 9.64], [2.63, 7.79, 3.98], [10.83, 3.01, 7.51], [6.13, 10.83, 1.99], [5.47, 3.47, 3.55], [6.97, 8.4, 5.45], [6.82, 7.91, 0.56]], "K": [[9.63, 2.65, 2.91], [2.54, 0.3, 7.16], [0.18, 6.26, 9.45], [8.17, 5.71, 3.89]], "O": [[3.38, 7.73, 5.55], [0.73, 1.97, 8.58], [3.32, 1.32, 9.63], [1.47, 9.04, 3.74], [2.73, 7.02, 10.14], [5.48, 4.03, 5.58], [5.17, 2.99, 9.77], [7.61, 9.9, 7.78], [10.85, 4.84, 4.13], [4.52, 5.0, 3.23], [3.22, 1.02, 1.89], [9.35, 9.37, 3.06], [6.83, 5.02, 8.23], [3.85, 2.91, 7.47], [0.65, 0.53, 2.88], [3.88, 8.02, 2.8], [10.88, 8.85, 0.88], [9.5, 0.52, 7.18], [6.1, 9.06, 1.8], [8.47, 7.79, 1.04], [0.5, 4.56, 7.28], [3.75, 9.57, 10.49], [5.46, 10.75, 8.59], [10.22, 8.67, 7.42], [8.48, 7.58, 5.68], [3.52, 8.48, 8.11], [7.45, 3.52, 10.61], [7.3, 9.93, 4.71], [2.76, 4.07, 9.47], [1.95, 6.2, 3.42], [9.86, 10.17, 9.72], [0.47, 10.77, 5.47], [2.76, 0.31, 4.44], [5.72, 8.2, 6.87], [4.16, 5.96, 7.42], [5.13, 5.44, 10.61], [9.21, 0.71, 4.49], [1.32, 2.64, 0.58], [7.04, 2.93, 4.04], [1.9, 3.45, 2.85], [0.86, 0.27, 0.1], [10.33, 7.02, 2.7], [9.74, 2.24, 10.74], [2.58, 4.65, 5.51], [1.33, 9.09, 9.58], [3.99, 2.59, 3.94], [6.19, 7.54, 4.14], [5.67, 0.72, 0.44], [5.19, 0.34, 3.35], [3.08, 4.84, 0.95], [8.15, 4.09, 6.03], [7.64, 1.41, 9.26], [9.23, 3.48, 8.49], [9.31, 6.27, 7.72], [0.18, 6.84, 5.82], [5.66, 3.46, 1.66], [6.75, 1.82, 6.58], [7.75, 0.33, 2.37], [6.4, 8.22, 9.89], [5.92, 6.67, 1.66], [0.49, 5.08, 1.45], [10.71, 2.36, 5.89]], "Si": [[3.65, 2.79, 9.05], [10.19, 0.85, 5.77], [0.41, 5.83, 2.96], [8.36, 10.53, 3.68], [8.57, 2.61, 9.73], [1.72, 4.02, 1.38], [5.44, 7.84, 2.78], [3.78, 1.05, 3.41], [1.29, 10.58, 4.08], [2.87, 8.53, 9.63], [4.15, 7.51, 6.92], [9.81, 7.36, 6.6], [0.21, 9.78, 10.54], [9.73, 8.32, 1.91], [6.9, 3.14, 5.68]]}}, "density": {"method": "The volume that VASP's r²SCAN+rVV10 gave after the learned potential's quench.", "known_error": "It was 4% from the measured density (root mean square) in 45 oxide glasses and dense films.", "g_per_cm3": 2.67}, "thermal_conductivity": {"method": "Calculated by the harmonic theory of Allen and Feldman, in r²SCAN+rVV10 without spin, by our plane-wave PAW DFT code. That relaxed the cell's atoms again at its volume, to 0.003 eV/Å, and found its force constants by perturbation theory, at 500 eV and Γ. They were interpolated to 4×4×4 wavevectors, with the long-ranged forces of the Born charges. A mode's diffusivity sums its couplings to the others by the heat flux, and we gave that sum's delta function a Gaussian's standard deviation of 1.4 meV, which is four spacings of the lower half of the modes. The modes have Bose–Einstein statistics, and the structure is frozen at every temperature. Anharmonicity, the long free paths of sound waves, any electrons' heat and a film's interfaces are left out.", "known_error": "It usually reads low, and it failed its check on films. For about 55 bulk oxide glasses at room temperature, it gave a median 0.8 of the measured value, and 0.65 to 1.1 for eight in ten. About a quarter of those were measured as diffusivities, which we multiplied by our own heat capacities. For 19 oxide and nitride films the median was 0.8 too, but that range was 0.5 to 1.6, and it predicted the changes between one laboratory's films no better than assuming none. In–Zn and In–Ga–Zn oxides read 0.45 to 0.75, and no oxide of Hf or Zr could be checked. Other temperatures are nearly unchecked, and the cold values can be much lower still, as Si₃N₄'s was at 100 K.", "at_300_k_w_per_m_k": 0.951, "along_x_y_and_z_at_300_k_w_per_m_k": [0.925, 0.944, 0.984], "by_temperature_w_per_m_k": {"100 K": 0.445, "150 K": 0.639, "200 K": 0.777, "250 K": 0.877, "300 K": 0.951, "400 K": 1.05, "500 K": 1.11, "600 K": 1.15}}, "dielectric_response": {"method": "Perturbation theory in r²SCAN+rVV10 by our DFT code, on a shifted 2×2×2 mesh, with the ions' part from the harmonic modes at Γ. One soft mode can dominate that part in a cell.", "known_error": "These weren't themselves checked against measurements. In 356 oxide cells both constants were a median 2% above those of a method in VASP, whose static constant erred by about 25% against measured oxides. That one was 1.6 to 1.8 times too high for five of nine films with much La or Zr, and only 0.4 to 0.6 of the four highest measured constants, those of Nb₂O₅, SrTa₂O₆, LaLuO₃ and a bismuth borate.", "electronic_dielectric_constant": 2.46, "static_dielectric_constant": 6.96, "mean_born_charges_e": {"Al": 2.67, "K": 1.21, "O": -1.69, "Si": 3.12}}, "run_times": ["r²SCAN+rVV10 relaxation, perturbation theory with a field and Allen–Feldman sums in our DFT code (101 atoms): 391 s on 16 vCPUs (AMD EPYC)."]}